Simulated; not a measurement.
{"series": "CNC* → CN* + C*, on the clean faces of conductors", "what_changes": "the face", "about": "These values are gathered from the members' own records, and the series may have further members that aren't given here. A pair of members is compared in the methods that have both. The methods disagree on it if two put it in opposite orders, each by more than any stated margin, and it's otherwise too close to tell if one is within that margin. Signs are counted likewise. A percentage is null where the mean size is within the margin. Agreement between methods doesn't show that they're right.", "quantities": [{"quantity": "the reaction's energy, in eV", "methods_and_checks": ["Plane-wave PAW DFT. rev-vdW-DF2 made the structures and vibrations, from starts that learned potentials proposed, and r²SCAN+rVV10, optB88-vdW and RPBE are single points on those structures. optB88-vdW is close kin to rev-vdW-DF2, so their agreement shows little, and RPBE has no dispersion, so it binds large fragments too weakly. A star marks what is adsorbed. Each fragment is alone in its cell on a clean face, where a film that grows is crowded and rough. Energies are electronic, with no zero-point energy unless they say so. Against 9 binding energies of H, O and small molecules on Ru, Rh and Ir, derived from measurements, the mean absolute error was 0.33 eV (29% of the mean size) in rev-vdW-DF2, 0.49 (43%) in r²SCAN+rVV10, 0.33 (29%) in optB88-vdW and 0.29 (25%) in RPBE. In rev-vdW-DF2, all of them were too strong. RPBE's error is mostly that of NH₃ and two alkanes, which it binds too weakly or not at all. In rev-vdW-DF2, 7 differences between them of over 0.2 eV (0.61 on average) were 25% off, and 100% had the right sign. So rev-vdW-DF2 missed our pass mark (0.2 eV and 25%, with differences under 50% off and 85% right in sign). Trends between faces are barely tested. No measured case had a halogen, a precursor or a large ligand, or was on Mo or a compound. No measured case had B, Si, P, a bare cluster or a C–C scission, and the error in an energy of formation grows with each atom."], "members": [{"member": "Co(0001)", "rev-vdW-DF2": -0.65, "r²SCAN+rVV10": -0.75, "optB88-vdW": -0.69, "RPBE": -0.54}, {"member": "Ni(111)", "rev-vdW-DF2": -0.41, "r²SCAN+rVV10": -0.66, "optB88-vdW": -0.43, "RPBE": -0.32}], "agreement": {"margin": 0.05, "all methods but RPBE": {"on_each_member's_sign": {"agree": 2, "disagree": 0}, "on_each_pair's_order": {"agree": 1, "disagree": 0}}, "all methods": {"on_each_member's_sign": {"agree": 2, "disagree": 0}, "on_each_pair's_order": {"agree": 1, "disagree": 0}}, "r²SCAN+rVV10 against rev-vdW-DF2": {"on_each_member's_sign": {"agree": 2, "disagree": 0}, "on_each_pair's_order": {"agree": 1, "disagree": 0}, "mean_difference": -0.175, "mean_absolute_difference_as_percent_of_the_mean_size": 33.0, "mean_absolute_difference_in_changes_between_members_as_percent_of_their_mean_size": 62.5}, "optB88-vdW against rev-vdW-DF2": {"on_each_member's_sign": {"agree": 2, "disagree": 0}, "on_each_pair's_order": {"agree": 1, "disagree": 0}, "mean_difference": -0.03, "mean_absolute_difference_as_percent_of_the_mean_size": 5.7, "mean_absolute_difference_in_changes_between_members_as_percent_of_their_mean_size": 8.3}, "RPBE against rev-vdW-DF2": {"on_each_member's_sign": {"agree": 2, "disagree": 0}, "on_each_pair's_order": {"agree": 1, "disagree": 0}, "mean_difference": 0.1, "mean_absolute_difference_as_percent_of_the_mean_size": 18.9, "mean_absolute_difference_in_changes_between_members_as_percent_of_their_mean_size": 8.3}}}, {"quantity": "the barrier, as the rise from the reactants to the highest of them, the top and the products, in eV", "methods_and_checks": ["Plane-wave PAW DFT. rev-vdW-DF2 made the structures and vibrations, from starts that learned potentials proposed, and r²SCAN+rVV10, optB88-vdW and RPBE are single points on those structures. optB88-vdW is close kin to rev-vdW-DF2, so their agreement shows little, and RPBE has no dispersion, so it binds large fragments too weakly. A star marks what is adsorbed. Each fragment is alone in its cell on a clean face, where a film that grows is crowded and rough. Energies are electronic, with no zero-point energy unless they say so. Against 15 barriers of small molecules on Ru, Rh, Ir and NiAl, derived from measurements (three are those of functionals that match molecular beams, one of them RPBE), the mean absolute error was 0.41 eV (46% of the mean size) in rev-vdW-DF2, 0.50 (55%) in r²SCAN+rVV10, 0.35 (39%) in optB88-vdW and 0.16 (18%) in RPBE. On average rev-vdW-DF2 put the 7 from the gas 0.56 eV (77%) too low, the 5 splittings on the surface 0.29 eV (31%) too low and the 3 recombinations 0.28 eV (22%) too high. In rev-vdW-DF2, 29 differences between them of over 0.2 eV (0.87 on average) were 58% off, and 86% had the right sign. So rev-vdW-DF2 missed our pass mark (0.2 eV and 25%, with differences under 50% off and 85% right in sign). RPBE met it. Trends between faces are barely tested. No measured case had a halogen, a precursor or a large ligand, or was on Mo or a silicide. No measured case had B, Si, P, a bare cluster or a C–C scission, and the error in an energy of formation grows with each atom."], "members": [{"member": "Co(0001)", "rev-vdW-DF2": 0.5, "r²SCAN+rVV10": 0.47, "optB88-vdW": 0.46, "RPBE": 0.48}, {"member": "Ni(111)", "rev-vdW-DF2": 0.62, "r²SCAN+rVV10": 0.59, "optB88-vdW": 0.58, "RPBE": 0.59}], "agreement": {"margin": 0.05, "all methods but RPBE": {"on_each_member's_sign": {"agree": 2, "disagree": 0}, "on_each_pair's_order": {"agree": 1, "disagree": 0}}, "all methods": {"on_each_member's_sign": {"agree": 2, "disagree": 0}, "on_each_pair's_order": {"agree": 1, "disagree": 0}}, "r²SCAN+rVV10 against rev-vdW-DF2": {"on_each_member's_sign": {"agree": 2, "disagree": 0}, "on_each_pair's_order": {"agree": 1, "disagree": 0}, "mean_difference": -0.03, "mean_absolute_difference_as_percent_of_the_mean_size": 5.4, "mean_absolute_difference_in_changes_between_members_as_percent_of_their_mean_size": 0.0}, "optB88-vdW against rev-vdW-DF2": {"on_each_member's_sign": {"agree": 2, "disagree": 0}, "on_each_pair's_order": {"agree": 1, "disagree": 0}, "mean_difference": -0.04, "mean_absolute_difference_as_percent_of_the_mean_size": 7.1, "mean_absolute_difference_in_changes_between_members_as_percent_of_their_mean_size": 0.0}, "RPBE against rev-vdW-DF2": {"on_each_member's_sign": {"agree": 2, "disagree": 0}, "on_each_pair's_order": {"agree": 1, "disagree": 0}, "mean_difference": -0.025, "mean_absolute_difference_as_percent_of_the_mean_size": 4.5, "mean_absolute_difference_in_changes_between_members_as_percent_of_their_mean_size": 8.3}}}]}